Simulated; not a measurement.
{"material": "Ge/Hg₀.₂₅Zn₀.₅Cd₀.₂₅S on Ge(110)", "family": "junctions between semiconductors of different families", "design": {"substrate": "Ge", "face": "110", "first": "Ge", "second": "Hg0.25Zn0.5Cd0.25S"}, "junction": "Ge/Hg₀.₂₅Zn₀.₅Cd₀.₂₅S on Ge(110)", "substrate": "Ge", "face": "110", "method": "VASP. Each layer is strained to the substrate's lattice and relaxed in r²SCAN+rVV10. Its band edges are HSE06's, plus the shift that spin–orbit coupling gives the valence edge in r²SCAN. A superlattice of the two, relaxed in r²SCAN, lines them up. An alloy's conduction edge is the centre of its lowest unfolded valley. Its valence edge comes from the centre of its cell's three top levels, split again by the standard three-band formula, with its parents' calculated splitting under this strain and the cell's own strength of spin–orbit coupling.", "check_against_measurements": {"summary": "Against 14 measured junctions between families, the barrier for holes missed by 0.38 eV on average and by up to 0.75. Ten have germanium or its tin alloy as one side, six of them from one laboratory, and all ten steps came out too large in size. Only two join a III–V to a II–VI, and both came out about 0.2 eV too small. The other two, with silicon and copper chloride, came out 0.6 eV too small, and silicon-rich layers were left out of these rules after that was seen. Ten were measured on (001), where the offset depends on the interface's make-up, and all were calculated on (110). Barriers for electrons missed by 0.34 on average, their changes were no better than predicting none, and the gaps weren't scored.", "properties": {"barrier for holes": {"bar": "missed, with values 0.38 eV off on average against a bar of 0.34, though its error in a change is 0.17 where predicting no change has 0.49", "least_change_taken_as_resolved": "0.65 eV"}}, "failed": {"barrier for electrons": "an error in a change of 0.34 eV, against a bar of 0.17 and 0.33 for predicting no change"}}, "limits": "The atoms are at rest and the interfaces abrupt. Each layer is taken as coherent and uniform, whether or not it could be grown so. This method's gaps are mostly too small, by up to about 0.3 eV in cubic III–V compounds, 0.5 in cubic II–VI ones and 0.9 in ZnO, so it can close a narrow gap that is really open. Real interfaces between families mix and dope each other, which is left out. Against the centre of the top levels in cells of 256 atoms, in r²SCAN without spin–orbit coupling, an alloy's valence edge was mostly within 0.04 eV, but up to 0.12 too low in alloys of very unlike anions, whose highest, partly localised level lay up to 0.18 above it. The small cell also mixes the valleys, so the conduction edge can lie 0.3 eV above the cell's lowest level, and is then uncertain by about 0.1.", "definition": "A barrier is the step in energy that a carrier meets in passing from the first layer into the second, as the mean of the superlattice's two interfaces. For electrons it is the second layer's conduction edge less the first's, and for holes the first layer's valence edge less the second's.", "barriers_eV": {"HSE06": {"electrons": -0.488, "holes": 1.685}, "HSE06 with spin–orbit coupling": {"electrons": -0.488, "holes": 1.773}}, "alignment_as_calculated": "of type II, with electrons in the second layer and holes in the first, whose edges lie 0.23 eV apart (within the method's error of touching), though its smaller barrier is near enough to zero for the method's error to change the type", "first_layer": {"material": "Ge", "cell": "four atoms", "unstrained_a_by_Vegards_law_A": 5.65, "mean_strain_in_plane_percent": 0.0, "strain_along_growth_axis_percent": -0.0, "mean_tensile_stress_in_plane_GPa": -0.1, "mean_bond_lengths_A": {"Ge–Ge": 2.447}, "band_gap_eV": {"HSE06": 0.812, "HSE06 with spin–orbit coupling": 0.716}, "HSE06_valleys_above_conduction_edge_eV": {"L": [-0.0, -0.0, 0.0, 0.0], "Γ": [0.09], "Δ": [0.24, 0.24, 0.24], "X": [0.44, 0.44, 0.44]}, "r2SCAN_splitting_of_top_two_valence_bands_eV": 0.0, "structure_before_relaxing": {"cell_A": [[3.995, 0.0, 0.0], [0.0, 5.65, 0.0], [0.0, 0.0, 3.995]], "symbols": ["Ge", "Ge", "Ge", "Ge"], "positions_A": [[0.0, 0.0, 0.999], [0.0, 1.412, 2.996], [1.998, 2.825, 2.996], [1.998, 4.238, 0.999]]}, "structure_after_relaxing": {"cell_A": [[3.995, 0.0, 0.0], [0.0, 5.65, 0.0], [0.0, 0.0, 3.995]], "symbols": ["Ge", "Ge", "Ge", "Ge"], "positions_A": [[0.0, 0.0, 0.999], [0.0, 1.412, 2.996], [1.998, 2.825, 2.996], [1.998, 4.238, 0.999]]}}, "second_layer": {"material": "Hg0.25Zn0.5Cd0.25S", "cell": "one special quasirandom structure of 32 atoms", "unstrained_a_by_Vegards_law_A": 5.629, "mean_strain_in_plane_percent": 0.37, "strain_along_growth_axis_percent": -0.69, "mean_tensile_stress_in_plane_GPa": 0.6, "mean_bond_lengths_A": {"Cd–S": 2.529, "Hg–S": 2.552, "Zn–S": 2.345}, "band_gap_eV": {"HSE06": 2.009, "HSE06 with spin–orbit coupling": 2.002}, "HSE06_valleys_above_conduction_edge_eV": {"Γ": [0.0], "L": [1.61, 1.59, 1.66, 1.76], "X": [2.26, 2.26, 2.11], "Δ": [2.36, 2.35, 2.24]}, "splitting_of_top_two_valence_bands_from_its_parents_under_this_strain_eV": 0.024, "small_cells_own_highest_level_above_the_valence_edge_eV": 0.059, "structure_before_relaxing": {"cell_A": [[7.99, 0.0, 0.0], [0.0, 11.3, 0.0], [0.0, 0.0, 7.943]], "symbols": ["Hg", "S", "Hg", "S", "Cd", "S", "Zn", "S", "Zn", "S", "Hg", "S", "Cd", "S", "Hg", "S", "Zn", "S", "Zn", "S", "Cd", "S", "Zn", "S", "Zn", "S", "Cd", "S", "Zn", "S", "Zn", "S"], "positions_A": [[0.0, 0.0, 0.993], [0.0, 1.412, 2.979], [1.998, 2.825, 2.979], [1.998, 4.238, 0.993], [0.0, 0.0, 4.964], [0.0, 1.412, 6.95], [1.998, 2.825, 6.95], [1.998, 4.238, 4.964], [0.0, 5.65, 0.993], [0.0, 7.062, 2.979], [1.998, 8.475, 2.979], [1.998, 9.888, 0.993], [0.0, 5.65, 4.964], [0.0, 7.062, 6.95], [1.998, 8.475, 6.95], [1.998, 9.888, 4.964], [3.995, 0.0, 0.993], [3.995, 1.412, 2.979], [5.993, 2.825, 2.979], [5.993, 4.238, 0.993], [3.995, 0.0, 4.964], [3.995, 1.412, 6.95], [5.993, 2.825, 6.95], [5.993, 4.238, 4.964], [3.995, 5.65, 0.993], [3.995, 7.062, 2.979], [5.993, 8.475, 2.979], [5.993, 9.888, 0.993], [3.995, 5.65, 4.964], [3.995, 7.062, 6.95], [5.993, 8.475, 6.95], [5.993, 9.888, 4.964]]}, "structure_after_relaxing": {"cell_A": [[7.99, 0.0, 0.0], [0.0, 11.3, 0.0], [0.0, 0.0, 7.906]], "symbols": ["Hg", "S", "Hg", "S", "Cd", "S", "Zn", "S", "Zn", "S", "Hg", "S", "Cd", "S", "Hg", "S", "Zn", "S", "Zn", "S", "Cd", "S", "Zn", "S", "Zn", "S", "Cd", "S", "Zn", "S", "Zn", "S"], "positions_A": [[-0.068, 0.019, 0.941], [-0.132, 1.567, 2.975], [2.052, 2.886, 2.916], [1.995, 4.391, 0.852], [-0.056, 0.064, 5.001], [-0.0, 1.713, 6.917], [2.031, 2.896, 6.968], [2.113, 4.255, 5.079], [-0.041, 5.588, 0.954], [-0.01, 6.917, 2.851], [2.069, 8.385, 2.909], [2.129, 10.046, 0.97], [-0.05, 5.565, 4.986], [-0.14, 7.052, 7.043], [2.058, 8.338, 6.948], [1.995, 9.919, 4.94], [4.024, 0.095, 0.939], [4.148, 1.427, 2.846], [5.962, 2.896, 2.916], [5.994, 4.247, 0.985], [4.035, 0.088, 4.996], [3.997, 1.582, 7.043], [5.961, 2.897, 6.961], [5.866, 4.107, 4.94], [4.035, 5.568, 0.955], [4.025, 6.767, 2.97], [5.951, 8.418, 2.923], [5.822, 9.882, 0.858], [4.035, 5.552, 4.981], [4.151, 6.903, 6.918], [5.952, 8.409, 6.95], [5.98, 9.76, 5.061]]}}, "superlattice_before_relaxing": {"cell_A": [[7.99, 0.0, 0.0], [0.0, 11.3, 0.0], [0.0, 0.0, 31.792]], "symbols": ["Ge", "Ge", "Ge", "Ge", "Ge", "Ge", "Ge", "Ge", "Ge", "Ge", "Ge", "Ge", "Ge", "Ge", "Ge", "Ge", "Ge", "Ge", "Ge", "Ge", "Ge", "Ge", "Ge", "Ge", "Ge", "Ge", "Ge", "Ge", "Ge", "Ge", "Ge", "Ge", "Ge", "Ge", "Ge", "Ge", "Ge", "Ge", "Ge", "Ge", "Ge", "Ge", "Ge", "Ge", "Ge", "Ge", "Ge", "Ge", "Ge", "Ge", "Ge", "Ge", "Ge", "Ge", "Ge", "Ge", "Ge", "Ge", "Ge", "Ge", "Ge", "Ge", "Ge", "Ge", "Hg", "S", "Hg", "S", "Cd", "S", "Zn", "S", "Zn", "S", "Hg", "S", "Cd", "S", "Hg", "S", "Zn", "S", "Zn", "S", "Cd", "S", "Zn", "S", "Zn", "S", "Cd", "S", "Zn", "S", "Zn", "S", "Hg", "S", "Hg", "S", "Cd", "S", "Zn", "S", "Zn", "S", "Hg", "S", "Cd", "S", "Hg", "S", "Zn", "S", "Zn", "S", "Cd", "S", "Zn", "S", "Zn", "S", "Cd", "S", "Zn", "S", "Zn", "S"], "positions_A": [[7.99, 0.0, 0.999], [7.99, 1.412, 2.996], [1.998, 2.825, 2.996], [1.998, 4.238, 0.999], [7.99, 0.0, 4.994], [7.99, 1.412, 6.992], [1.998, 2.825, 6.992], [1.998, 4.238, 4.994], [7.99, 0.0, 8.989], [7.99, 1.412, 10.987], [1.998, 2.825, 10.987], [1.998, 4.238, 8.989], [7.99, 0.0, 12.984], [7.99, 1.412, 14.982], [1.998, 2.825, 14.982], [1.998, 4.238, 12.984], [7.99, 5.65, 0.999], [7.99, 7.062, 2.996], [1.998, 8.475, 2.996], [1.998, 9.888, 0.999], [7.99, 5.65, 4.994], [7.99, 7.062, 6.992], [1.998, 8.475, 6.992], [1.998, 9.888, 4.994], [7.99, 5.65, 8.989], [7.99, 7.062, 10.987], [1.998, 8.475, 10.987], [1.998, 9.888, 8.989], [7.99, 5.65, 12.984], [7.99, 7.062, 14.982], [1.998, 8.475, 14.982], [1.998, 9.888, 12.984], [3.995, 0.0, 0.999], [3.995, 1.412, 2.996], [5.993, 2.825, 2.996], [5.993, 4.238, 0.999], [3.995, 0.0, 4.994], [3.995, 1.412, 6.992], [5.993, 2.825, 6.992], [5.993, 4.238, 4.994], [3.995, 0.0, 8.989], [3.995, 1.412, 10.987], [5.993, 2.825, 10.987], [5.993, 4.238, 8.989], [3.995, 0.0, 12.984], [3.995, 1.412, 14.982], [5.993, 2.825, 14.982], [5.993, 4.238, 12.984], [3.995, 5.65, 0.999], [3.995, 7.062, 2.996], [5.993, 8.475, 2.996], [5.993, 9.888, 0.999], [3.995, 5.65, 4.994], [3.995, 7.062, 6.992], [5.993, 8.475, 6.992], [5.993, 9.888, 4.994], [3.995, 5.65, 8.989], [3.995, 7.062, 10.987], [5.993, 8.475, 10.987], [5.993, 9.888, 8.989], [3.995, 5.65, 12.984], [3.995, 7.062, 14.982], [5.993, 8.475, 14.982], [5.993, 9.888, 12.984], [7.922, 0.019, 16.922], [7.859, 1.567, 18.955], [2.052, 2.886, 18.896], [1.995, 4.391, 16.833], [7.934, 0.064, 20.981], [7.99, 1.713, 22.898], [2.031, 2.896, 22.949], [2.113, 4.255, 21.059], [7.949, 5.588, 16.934], [7.98, 6.917, 18.832], [2.069, 8.385, 18.89], [2.129, 10.046, 16.951], [7.94, 5.565, 20.966], [7.85, 7.052, 23.024], [2.058, 8.338, 22.929], [1.995, 9.919, 20.921], [4.024, 0.095, 16.92], [4.148, 1.427, 18.827], [5.962, 2.896, 18.896], [5.994, 4.247, 16.966], [4.035, 0.088, 20.976], [3.997, 1.582, 23.024], [5.961, 2.897, 22.942], [5.866, 4.107, 20.92], [4.035, 5.568, 16.935], [4.025, 6.767, 18.951], [5.951, 8.418, 18.903], [5.822, 9.882, 16.839], [4.035, 5.552, 20.962], [4.151, 6.903, 22.899], [5.952, 8.409, 22.931], [5.98, 9.76, 21.042], [7.922, 0.019, 24.827], [7.859, 1.567, 26.861], [2.052, 2.886, 26.802], [1.995, 4.391, 24.738], [7.934, 0.064, 28.887], [7.99, 1.713, 30.804], [2.031, 2.896, 30.854], [2.113, 4.255, 28.965], [7.949, 5.588, 24.84], [7.98, 6.917, 26.738], [2.069, 8.385, 26.795], [2.129, 10.046, 24.856], [7.94, 5.565, 28.872], [7.85, 7.052, 30.93], [2.058, 8.338, 30.834], [1.995, 9.919, 28.826], [4.024, 0.095, 24.826], [4.148, 1.427, 26.733], [5.962, 2.896, 26.802], [5.994, 4.247, 24.871], [4.035, 0.088, 28.882], [3.997, 1.582, 30.93], [5.961, 2.897, 30.848], [5.866, 4.107, 28.826], [4.035, 5.568, 24.841], [4.025, 6.767, 26.856], [5.951, 8.418, 26.809], [5.822, 9.882, 24.745], [4.035, 5.552, 28.868], [4.151, 6.903, 30.804], [5.952, 8.409, 30.837], [5.98, 9.76, 28.948]]}, "superlattice_after_relaxing": {"cell_A": [[7.99, 0.0, 0.0], [0.0, 11.3, 0.0], [0.0, 0.0, 31.792]], "symbols": ["Ge", "Ge", "Ge", "Ge", "Ge", "Ge", "Ge", "Ge", "Ge", "Ge", "Ge", "Ge", "Ge", "Ge", "Ge", "Ge", "Ge", "Ge", "Ge", "Ge", "Ge", "Ge", "Ge", "Ge", "Ge", "Ge", "Ge", "Ge", "Ge", "Ge", "Ge", "Ge", "Ge", "Ge", "Ge", "Ge", "Ge", "Ge", "Ge", "Ge", "Ge", "Ge", "Ge", "Ge", "Ge", "Ge", "Ge", "Ge", "Ge", "Ge", "Ge", "Ge", "Ge", "Ge", "Ge", "Ge", "Ge", "Ge", "Ge", "Ge", "Ge", "Ge", "Ge", "Ge", "Hg", "S", "Hg", "S", "Cd", "S", "Zn", "S", "Zn", "S", "Hg", "S", "Cd", "S", "Hg", "S", "Zn", "S", "Zn", "S", "Cd", "S", "Zn", "S", "Zn", "S", "Cd", "S", "Zn", "S", "Zn", "S", "Hg", "S", "Hg", "S", "Cd", "S", "Zn", "S", "Zn", "S", "Hg", "S", "Cd", "S", "Hg", "S", "Zn", "S", "Zn", "S", "Cd", "S", "Zn", "S", "Zn", "S", "Cd", "S", "Zn", "S", "Zn", "S"], "positions_A": [[7.916, 0.148, 1.069], [7.971, 1.658, 3.003], [1.987, 3.068, 3.006], [1.985, 4.347, 0.934], [7.984, 0.213, 4.979], [7.984, 1.649, 6.958], [1.993, 3.058, 7.001], [1.989, 4.465, 5.006], [7.985, 0.229, 8.94], [7.992, 1.626, 10.931], [1.996, 3.042, 10.988], [1.994, 4.466, 8.999], [7.997, 0.208, 12.909], [8.001, 1.688, 14.825], [2.066, 2.981, 14.876], [2.014, 4.5, 12.958], [7.961, 5.733, 1.066], [7.97, 7.295, 2.971], [1.987, 8.695, 3.063], [1.99, 10.153, 1.124], [7.986, 5.885, 4.98], [7.985, 7.289, 6.987], [1.994, 8.694, 7.04], [1.99, 10.099, 5.052], [7.985, 5.875, 8.982], [7.991, 7.289, 10.974], [1.995, 8.706, 11.009], [1.994, 10.124, 9.016], [7.997, 5.905, 12.985], [7.991, 7.164, 15.077], [2.027, 8.55, 14.94], [2.014, 10.105, 13.023], [4.045, 0.151, 1.1], [4.0, 1.671, 3.021], [5.988, 3.079, 3.037], [5.989, 4.302, 0.937], [3.984, 0.217, 4.994], [3.988, 1.643, 6.982], [5.984, 3.058, 7.008], [5.985, 4.483, 5.023], [3.995, 0.23, 8.977], [3.997, 1.636, 10.971], [5.998, 3.043, 11.015], [5.991, 4.459, 9.014], [3.996, 0.243, 12.972], [3.998, 1.49, 15.065], [5.941, 2.971, 14.917], [5.986, 4.504, 12.994], [4.008, 5.721, 1.021], [3.999, 7.3, 2.93], [5.986, 8.729, 2.999], [5.972, 9.951, 0.882], [3.983, 5.885, 4.95], [3.988, 7.283, 6.967], [5.984, 8.695, 7.006], [5.982, 10.108, 5.014], [3.995, 5.874, 8.97], [3.998, 7.307, 10.953], [5.999, 8.71, 11.002], [5.991, 10.117, 8.997], [3.998, 5.914, 12.95], [4.008, 7.117, 15.07], [5.978, 8.551, 14.922], [5.984, 10.116, 13.016], [7.964, 0.098, 16.715], [7.843, 1.334, 19.003], [2.027, 2.616, 18.899], [2.0, 4.223, 16.842], [7.933, -0.166, 21.019], [7.992, 1.473, 22.937], [2.031, 2.657, 22.947], [2.118, 4.008, 21.059], [7.962, 5.541, 16.858], [7.987, 6.659, 18.887], [2.062, 8.136, 18.844], [2.108, 9.799, 16.903], [7.943, 5.306, 21.015], [7.854, 6.831, 23.036], [2.054, 8.128, 22.865], [1.999, 9.698, 20.863], [4.026, -0.092, 16.885], [4.14, 1.197, 18.841], [5.959, 2.658, 18.905], [5.997, 4.119, 16.973], [4.044, -0.142, 20.994], [3.999, 1.347, 23.037], [5.964, 2.655, 22.939], [5.859, 3.873, 20.926], [4.027, 5.542, 16.913], [4.023, 6.534, 19.031], [5.962, 8.155, 18.918], [5.891, 9.742, 16.923], [4.032, 5.312, 21.022], [4.147, 6.686, 22.925], [5.955, 8.184, 22.927], [5.983, 9.529, 21.041], [7.939, -0.212, 24.886], [7.86, 1.351, 26.903], [2.057, 2.658, 26.772], [1.996, 4.164, 24.724], [7.944, -0.188, 28.9], [7.987, 1.428, 30.9], [2.019, 2.772, 30.922], [2.112, 3.999, 28.951], [7.953, 5.36, 24.843], [7.985, 6.666, 26.749], [2.071, 8.137, 26.751], [2.135, 9.806, 24.822], [7.951, 5.332, 28.898], [7.895, 6.941, 30.878], [2.086, 8.519, 31.055], [1.994, 9.688, 28.739], [4.027, -0.146, 24.835], [4.153, 1.204, 26.727], [5.963, 2.671, 26.769], [5.998, 4.021, 24.852], [4.028, -0.171, 28.852], [3.992, 1.389, 30.908], [5.967, 2.782, 30.86], [5.873, 3.875, 28.787], [4.035, 5.334, 24.848], [4.024, 6.521, 26.862], [5.955, 8.16, 26.774], [5.833, 9.656, 24.739], [4.03, 5.311, 28.877], [4.104, 6.816, 30.735], [5.963, 8.316, 30.87], [5.983, 9.534, 28.885]]}, "run_times": ["r²SCAN+rVV10 relaxation of a strained layer in VASP, 2 runs (4 to 32 atoms): 65 to 3,153 s each on 16 vCPUs (AMD EPYC, Intel Xeon).", "r²SCAN and HSE06 levels of a strained layer in VASP, 2 runs (4 to 32 atoms): 246 to 1,981 s each on 16 vCPUs (AMD EPYC, Intel Xeon).", "r²SCAN levels of a strained layer, without and with spin–orbit coupling, in VASP, 2 runs (4 to 32 atoms): 62 to 896 s each on 16 vCPUs (AMD EPYC, Intel Xeon).", "r²SCAN relaxation of the superlattice in VASP (128 atoms): 5,037 s on 60 vCPUs (AMD EPYC)."]}